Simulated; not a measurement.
{"formula": "Cu2HgGeSe2S2", "space_group": "C2", "property": "Seebeck coefficient against doping and temperature", "of": {"carriers": "holes"}, "method": {"name": "Boltzmann equation at a constant relaxation time, on r²SCAN's bands with spin–orbit coupling", "program": "The DFT code and BoltzTraP2 26.3.1", "known_error": "In our tests on six undoped semimetals at 300 K, it had the wrong sign in four, and missed the measured coefficients by 9 to 177 μV/K. In later tests with the DFT code on ScAs and WSi₂, whose bands overlap by over 1 eV, it had the right signs, and missed their small coefficients by up to 7 μV/K. In our tests on 18 doped crystals with gaps under 1 eV in r²SCAN, it missed 76 measured coefficients by 24 μV/K in the median, and nine in ten by under 100."}, "notes": ["BoltzTraP2 interpolated the bands from 329 k-points that symmetry leaves distinct, and misses further points near the edges by about 5 meV.", "The undoped values hang on the gap, and the coefficient above all on the assumption that electrons and holes have the same relaxation time.", "Each mass is that of one parabolic band with as many holes and the same conductivity or Seebeck coefficient. Those are of the holes alone, and count the undoped crystal's own among them.", "The values without an axis are for grains of all orientations side by side. In so low a symmetry the axes are the conductivity's principal ones, which are found anew at each doping and temperature.", "While one sign of carrier conducts, the coefficient depends on how the relaxation time changes with energy, and not on its length. The second set of values has scattering in proportion to the density of states, which in doped crystals missed measurements by more, nearly always falling short, and sometimes had the wrong sign.", "Doping only moves the Fermi level in the static crystal's bands, which is crude at 10²¹ per cm³. Phonon drag and polarons are left out, and whether the crystal can be so doped or so heated isn't calculated.", "The remaining notes are on the crystal's structure and ground state.", "The ground state's two gaps alone don't show whether spin–orbit coupling has inverted the bands.", "r²SCAN puts Cu's and Ag's filled d levels too high, so such a compound's gap is typically 0.6 to 1.1 eV too narrow, and can close."], "caution": "Some of these results are doubtful; see the notes after them.", "values": {"net_doping_per_cm3": [1e+18, 1e+19, 1e+20, 1e+21], "seebeck_coefficient_microvolt_per_K": {"300 K": [1, 281, 169, 66], "600 K": [-57, 80, 258, 122], "900 K": [-65, -20, 241, 163]}, "seebeck_coefficient_with_scattering_by_density_of_states_microvolt_per_K": {"300 K": [-116, -204, 10, 29], "600 K": [-49, -82, -160, 27], "900 K": [-35, -46, -111, -57]}, "seebeck_coefficient_by_axis_microvolt_per_K": {"best conducting": {"300 K": [43, 263, 146, 57], "600 K": [-40, 98, 235, 108], "900 K": [-50, -5, 229, 151]}, "second": {"300 K": [1, 303, 176, 68], "600 K": [-54, 92, 266, 127], "900 K": [-61, -13, 253, 168]}, "third": {"300 K": [-90, 311, 224, 75], "600 K": [-84, 37, 292, 134], "900 K": [-87, -46, 243, 172]}}, "conductivity_over_relaxation_time_1e18_per_ohm_m_s": {"300 K": [0.2, 0.45, 3.6, 30], "600 K": [1.1, 0.93, 3.3, 28], "900 K": [2.6, 2.3, 3.4, 25]}, "conductivity_over_relaxation_time_by_axis_1e18_per_ohm_m_s": {"best conducting": {"300 K": [0.28, 0.78, 5.4, 35], "600 K": [1.3, 1.2, 4.4, 32], "900 K": [2.8, 2.6, 4.1, 28]}, "second": {"300 K": [0.18, 0.41, 3.6, 31], "600 K": [1.0, 0.9, 3.4, 30], "900 K": [2.5, 2.3, 3.6, 27]}, "third": {"300 K": [0.13, 0.17, 1.7, 24], "600 K": [0.92, 0.71, 2.1, 23], "900 K": [2.3, 2.0, 2.6, 20]}}, "undoped_seebeck_coefficient_microvolt_per_K": {"300 K": -96, "600 K": -69, "900 K": -69}, "undoped_seebeck_coefficient_with_scattering_by_density_of_states_microvolt_per_K": {"300 K": -77, "600 K": -45, "900 K": -34}, "undoped_seebeck_coefficient_by_axis_microvolt_per_K": {"best conducting": {"300 K": -73, "600 K": -52, "900 K": -54}, "second": {"300 K": -99, "600 K": -67, "900 K": -66}, "third": {"300 K": -132, "600 K": -93, "900 K": -90}}, "undoped_conductivity_over_relaxation_time_1e18_per_ohm_m_s": {"300 K": 0.26, "600 K": 1.1, "900 K": 2.6}, "undoped_conductivity_over_relaxation_time_by_axis_1e18_per_ohm_m_s": {"best conducting": {"300 K": 0.35, "600 K": 1.4, "900 K": 2.9}, "second": {"300 K": 0.24, "600 K": 1.1, "900 K": 2.6}, "third": {"300 K": 0.21, "600 K": 0.97, "900 K": 2.3}}, "undoped_carriers_of_each_sign_per_cm3": {"300 K": 5.3e+17, "600 K": 4e+18, "900 K": 1.3e+19}, "fermi_level_below_the_valence_band_top_eV": {"300 K": [-0.08, -0.02, 0.06, 0.2], "600 K": [-0.16, -0.11, 0.0, 0.18], "900 K": [-0.23, -0.2, -0.07, 0.15]}, "conductivity_mass_in_electron_masses": {"300 K": [0.64, 0.66, 0.79, 0.94], "600 K": [0.84, 0.84, 0.88, 1.0], "900 K": [0.98, 0.98, 1.0, 1.1]}, "seebeck_mass_in_electron_masses": {"300 K": [1.1, 1.2, 1.6, 2.2], "600 K": [1.8, 1.8, 1.9, 2.3], "900 K": [2.1, 2.1, 2.1, 2.3]}, "highest_power_factor_over_relaxation_time_1e10_W_per_m_K2_s": {"300 K": 14, "600 K": 42, "900 K": 67}, "doping_at_that_power_factor_per_cm3": {"300 K": 5e+20, "600 K": 1e+21, "900 K": 1e+21}, "seebeck_coefficient_at_that_power_factor_microvolt_per_K": {"300 K": 94, "600 K": 124, "900 K": 163}, "with_a_coefficient_of_at_least_100_microvolt_per_K": {"highest_power_factor_over_relaxation_time_1e10_W_per_m_K2_s": {"300 K": 14}, "doping_at_that_power_factor_per_cm3": {"300 K": 4e+20}, "seebeck_coefficient_at_that_power_factor_microvolt_per_K": {"300 K": 101}}, "gap_of_these_bands_eV": 0.06}, "structure": {"cell": {"a": 12.11, "b": 5.64, "c": 5.656, "beta": 117.1}, "sites": [["Cu", "4c", 0.2505, 0, 0.2803], ["Hg", "2a", 0, 0.5024, 0], ["Ge", "2b", 0, 0.0176, 0.5], ["Se", "4c", 0.1398, 0.7805, 0.8652], ["S", "4c", 0.1323, 0.234, 0.4036]], "relaxed_in": "r²SCAN", "starting_structure": "a calculated one from the Open Quantum Materials Database"}, "ground_state": {"method": "r²SCAN", "program": "dft", "energy_above_hull_meV_per_atom": 19, "magnetic_order": "none"}, "notes_on_the_results": {"notes": ["The undoped crystal's own electrons and holes change the coefficient by 10 μV/K or more up to 10¹⁹ per cm³ at 300 K, up to 10²⁰ at 600 K and up to 10²⁰ at 900 K, and the second set's often at heavier doping and lower temperature too. Those values, of which some even have their sign reversed, hang on the gap, and on giving electrons and holes the same relaxation time. r²SCAN usually makes a gap too narrow. HSE06 gives these bands a gap of 0.74 eV.", "The bands have a gap of 0.06 eV, against a gap of 0.06 eV without spin–orbit coupling. A narrow gap or an overlap can change much with the method, and these results with it.", "Within 0.3 eV of their top, the valence bands have maxima at Γ (one valley), at Γ (one valley, 0.06 eV lower) and at Γ (one valley, 0.09 eV lower).", "The highest power factor is sought among the dopings of 10¹⁷ to 10²¹ per cm³ that give the coefficient the carriers' own sign, and leave the Fermi level within 0.5 eV of the gap. At 900 K it is still rising at one of those limits. At 300 K its coefficient is under 100 μV/K in size, so the carriers' own conduction of heat would leave a poor thermoelectric."]}, "run_times": {"this_property": ["r²SCAN+SOC single point with band energies, 4 runs (8 atoms, 336 k-points): from 46 s (bands at 5 k-points) to 1.7 min (bands at 125 k-points) on 16 vCPUs (AMD EPYC), summing to 5.3 min.", "BoltzTraP2, band interpolation and Boltzmann transport (8 atoms, 10 bands, 329 irreducible k-points): 24 s on 4 vCPUs (AMD EPYC).", "BoltzTraP2, band interpolation and search for valleys (8 atoms, 10 bands, 329 irreducible k-points): 21 s on 4 vCPUs (AMD EPYC).", "Together these used 87 vCPU-minutes."]}}